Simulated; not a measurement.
{"formula": "Tl5CrSe4", "space_group": "C2/m", "property": "relaxed structure and formation energy", "method": {"name": "r²SCAN+rVV10", "program": "our DFT code"}, "notes": ["A learned potential took the relaxation's first steps, and DFT finished it. No distortion of lower symmetry was looked for, except any that an order of spins or orbitals brings, so the crystal may be unstable against one.", "The values with spin–orbit coupling rest on a further run, with no atom moved and the spins started along c. All the others leave it out. In our tests on six compounds, our DFT code and VASP differed by 0.01 eV per atom on average in the coupling's effect on the formation energy.", "The hull is built from a list of measured and predicted phases of these elements, in the same method. Most of those were relaxed by a learned potential and then loosely by DFT, which in a few left the potential's cell as it was.", "In our tests the cohesive energies of 22 transition metals missed by 0.4 eV per atom on average, and a compound carries its elements' errors in proportion.", "Without spin–orbit coupling, which lowers free atoms of Tl, Pb, Bi and Po, the cohesive energy is too high.", "A label such as Tl1 counts that element's sites, in the structure's order.", "The formation energy is relative to hcp Tl, antiferromagnetic bcc Cr and trigonal Se.", "Our list of phases has no other structure of this formula, so none was compared.", "r²SCAN+rVV10 can give a metal moments that are too large, or that the real one lacks, and can choose the wrong order."], "caution": "Some of these results are doubtful; see the notes after them.", "structure": {"cell": {"a": 17.855, "b": 4.014, "c": 8.143, "beta": 108.21}, "sites": [["Tl", "2a", 0, 0, 0], ["Tl", "4i", 0.3067, 0, 0.1782], ["Tl", "4i", 0.3426, 0, 0.7229], ["Cr", "2c", 0, 0, 0.5], ["Se", "4i", 0.1491, 0, 0.5318], ["Se", "4i", 0.4786, 0, 0.2829]], "relaxed_in": "r²SCAN+rVV10", "before_relaxation": {"source": "a calculated one from the Alexandria database", "space_group": "C2/m", "cell": {"a": 18.274, "b": 4.068, "c": 8.252, "beta": 107.04}, "sites": [["Tl", "2a", 0, 0, 0], ["Tl", "4i", 0.3119, 0, 0.1763], ["Tl", "4i", 0.3401, 0, 0.7118], ["Cr", "2c", 0, 0, 0.5], ["Se", "4i", 0.1462, 0, 0.5382], ["Se", "4i", 0.4827, 0, 0.2884]]}}, "values": {"formation_energy_eV_per_atom": -0.485, "energy_above_hull_meV_per_atom": 57, "cohesive_energy_eV_per_atom": 3.12, "band_gap_eV": 0.0, "states_at_fermi_level_per_eV_per_atom": 0.02, "unenhanced_sommerfeld_coefficient_mJ_per_K2_per_mol_of_atoms": 0.05, "density_g_per_cm3": 8.33, "volume_Å3_per_atom": 27.72, "magnetic_order": "antiferromagnetic", "kind_of_order_is_decided_in_this_method": true, "net_moment_μB_per_formula_unit": 0.0, "formation_energy_with_spin_orbit_eV_per_atom": -0.437, "band_gap_with_spin_orbit_eV": 0.0, "states_at_fermi_level_with_spin_orbit_per_eV_per_atom": 0.05, "dimensions_of_bonding": 3, "is_polar": false, "nearest_neighbours_Å": {"Cr–Se": 2.59, "Tl–Se": 2.92}, "neighbours": {"Tl1": "4 Se at 3.17 Å and 4 Tl at 3.61 Å", "Tl2": "3 Se (1 at 2.92 and 2 at 3.01 Å) and 4 Tl (2 at 3.59 and 2 at 3.62 Å)", "Tl3": "4 Se (2 at 2.92, 1 at 3.21 and 1 at 3.32 Å) and 4 Tl (2 at 3.61 and 2 at 3.62 Å)", "Cr": "6 Se (2 at 2.59 and 4 at 2.62 Å) [CrSe₆ octahedron, angles 80 to 100°]", "Se1": "1 Cr at 2.59 Å and 5 Tl (2 at 2.92, 2 at 3.01 and 1 at 3.32 Å)", "Se2": "2 Cr at 2.62 Å (100° apart) and 4 Tl (1 at 2.92, 2 at 3.17 and 1 at 3.21 Å)"}, "lowest_mixture_of_other_formulas": [{"formula": "Tl2Se", "space_group": "P3", "share_of_atoms": 0.6, "formation_energy_eV_per_atom": -0.424, "structure_is_by_analogy": true}, {"formula": "TlCrSe2", "space_group": "P-3m1", "share_of_atoms": 0.4, "formation_energy_eV_per_atom": -0.72, "structure_is_by_analogy": true}], "energy_above_that_mixture_meV_per_atom": 57}, "notes_on_the_results": {"notes": ["The states at the Fermi level are averaged over about 0.1 eV. Its bands overlap so little that this average may be what gives it most of them, so they and the Sommerfeld coefficient are only rough.", "Through its 4 Se, Tl1 shares edges with 2 Tl and 2 Cr, and corners with 8 Tl (Tl–Se–Tl 69 to 98°) and 4 Cr. Through its 3 Se, Tl2 shares edges with 1 Tl and 2 Cr, and corners with 9 Tl (Tl–Se–Tl 70 to 163°). Through its 4 Se, Tl3 shares edges with 3 Tl and 2 Cr, and corners with 9 Tl (Tl–Se–Tl 69 to 163°) and 1 Cr. Through its 6 Se, Cr shares edges with 10 Tl and 2 Cr, and corners with 6 Tl.", "The strongest bonds, judged by their lengths, form a three-dimensional network, which would be layers without the Tl–Se bonds of 3.32 Å or more.", "Any gap is under 0.05 eV, as the valence and conduction bands touch or nearly do.", "With spin–orbit coupling it has no gap, as the valence and conduction bands overlap by at least 0.08 eV. Without it there is none, as they touch.", "Its bands, in r²SCAN+rVV10, touch or overlap only slightly, and that functional can close a real gap."], "on_the_method": {"known_error": "On compounds with a large volume per atom in our tests, it missed measured formation enthalpies by 0.06 eV per atom and volumes by 1.7% on average. Its competing phases and elements may have used any of our builds. Put on one zero, their energies agreed within 0.13 meV per atom in nine of ten, but about one magnetic run in fifty ended in another state."}}, "run_times": {"relaxation_and_ground_state": ["The learned potential PET-OMat, first guess at the structure, which DFT may not use (10 atoms): 8 s on 4 vCPUs (AMD EPYC).", "Our DFT code, r²SCAN+rVV10 single point, 2 runs (10 atoms): 22 s (135 k-points, light settings) and 24 s (36 k-points, spin-polarised) on 4 vCPUs (Intel Xeon).", "Our DFT code, r²SCAN+rVV10 single point, 10 runs (spin-polarised): from 10 s (10 atoms, 135 k-points, light settings) to 62 s (40 atoms, 36 k-points, light settings) on 16 vCPUs (Intel Xeon), summing to 3.8 min.", "Our DFT code, r²SCAN+rVV10 relaxation, 4 runs (spin-polarised): from 29 s (10 atoms, 432 k-points, 2 steps) to 1.8 min (20 atoms, 216 k-points, 5 steps) on 16 vCPUs (Intel Xeon), summing to 3.6 min.", "Our DFT code, r²SCAN+rVV10 single point with band energies, 3 runs (20 atoms, 216 k-points, spin-polarised): from 68 s (bands at 30 k-points) to 95 s (bands at 132 k-points) on 16 vCPUs (Intel Xeon), summing to 4.0 min.", "Our DFT code, r²SCAN+rVV10 single point with density of states (20 atoms, 40 k-points, 320-point k-mesh for the density of states, spin-polarised): 2.5 min on 16 vCPUs (Intel Xeon).", "Our DFT code, r²SCAN+rVV10+SOC single point with density of states (20 atoms, 40 k-points, 320-point k-mesh for the density of states): 2.9 min on 16 vCPUs (Intel Xeon).", "Our DFT code, r²SCAN+rVV10+SOC single point with band energies (20 atoms, 40 k-points, bands at 12 k-points): 79 s on 16 vCPUs (Intel Xeon).", "Together these used 4.9 vCPU-hours."]}}